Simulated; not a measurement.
{"material": "amorphous Al₈₈Nb₇Ti₅ oxide", "family": "optical oxide films and glasses", "design": {"base": "Al", "second": "Nb", "second_percent": 7, "third": "Ti", "third_percent": 5, "fourth": null, "fourth_percent": 0}, "nominal_atomic_percent": {"Al": 33.91, "Nb": 2.7, "O": 61.46, "Ti": 1.93}, "method": "One cell of this glass, which learned potentials quenched from the melt and DFT then relaxed. One cell's values scatter about the glass's. Springs kept the hot anions from pairing. So fast a quench leaves more disorder than a real glass has, and the composition may really crystallise or unmix. VASP then calculated the cells in r²SCAN+rVV10 at one k-point, without spin. A cell counts as relaxed if no force is over 0.15 eV/Å. A learned potential proposes how the ions follow a strain or a field, and directions in which it slides are pinned. That can leave one cell's modulus a fifth too high. The moduli are Voigt's averages, an upper bound. Neighbours are counted within 1.32 times the cation's usual distance to its three nearest anions, and their means are over the cations. The mean bond length averages each kind of bond's median. The formation energy is from the elements' crystals and molecules, whose runs had their own cutoff and k-meshes, with no correction. The electrons' responses are plain r²SCAN's. The spectrum is of independent electrons on a finer mesh, with the empty bands raised by HSE06's shift. Tauc's line is fitted where α is 30,000 to 200,000 per cm, and no gap is given where it ends well below the cells' lowest transitions. The index is at 633 nm, from ε∞ in a finite field, with that spectrum's dispersion.", "check_against_measurements": {"summary": "Against measurements on dense films and bulk glasses of oxides and oxynitrides, this method's mean error, and its root-mean-square error in a change, were: density 1% low and 5% (45 cases); Young's modulus 18% low and 21% (29 cases); index 1% high and 3% (34 cases); dielectric constant κ 3% low and 37% (76 cases); Tauc gap 13% low and 23% (31 cases, and 1 with no value). Over amorphous materials of all sorts, they were 1% high and 2% for 50 bond lengths, and 1% high and 13% for 53 coordination numbers. No formation energy or thermal conductivity was compared.", "properties": {"density": {"bar": "met", "least_change_taken_as_resolved": "12%"}, "Young's modulus": {"bar": "missed, with an error in a change of 21% (23% among films), against a bar of 11% and 64% for predicting no change", "least_change_taken_as_resolved": "26%"}, "refractive index": {"bar": "missed, with an error in a change of 4.1% among films, against a bar of 3.5% and 19% for predicting no change", "least_change_taken_as_resolved": "7%"}, "dielectric constant κ": {"bar": "missed, with an error in a change of 37% (45% among films), against a bar of 15% and 90% for predicting no change", "least_change_taken_as_resolved": "57%"}, "Tauc gap": {"bar": "missed, with an error in a change of 23%, against a bar of 9% and 39% for predicting no change", "least_change_taken_as_resolved": "26%"}, "mean bond length": {"bar": "missed, with an error in a change of 2.7% among films, against a bar of 2% and 22% for predicting no change", "least_change_taken_as_resolved": "4%"}, "mean coordination number": {"bar": "missed, with an error in a change of 13% (15% among films), against a bar of 10% and 69% for predicting no change", "least_change_taken_as_resolved": "17%"}}}, "atoms_in_the_cell": {"Al": 33, "Nb": 3, "O": 61, "Ti": 2}, "density_g_per_cm3": 3.456, "youngs_modulus_gpa": 164.092, "mean_coordination": 4.711, "mean_bond_length_angstrom": 1.83, "formation_energy_ev_per_atom": -3.205, "bulk_modulus_gpa": 124.604, "shear_modulus_gpa": 64.073, "failures": [], "structure_from_the_learned_potential": {"cubic_cell_side_angstrom": 10.239, "positions_angstrom": {"Al": [[3.723, 9.585, 1.76], [7.119, 9.5, 5.777], [8.926, 0.761, 3.813], [0.202, 6.602, 4.148], [5.42, 1.82, 6.992], [1.298, 5.615, 6.714], [8.31, 5.335, 6.327], [7.298, 2.676, 9.724], [3.466, 4.532, 8.979], [1.919, 9.309, 3.92], [8.14, 8.342, 3.073], [6.872, 5.176, 1.175], [2.108, 8.728, 7.213], [6.537, 2.491, 2.43], [8.027, 7.768, 9.923], [2.65, 3.013, 6.629], [2.918, 6.335, 3.934], [9.562, 7.995, 7.05], [7.597, 2.401, 5.507], [1.067, 4.881, 1.633], [5.743, 7.79, 2.198], [5.103, 4.706, 6.05], [4.015, 2.407, 4.158], [3.102, 2.547, 1.507], [3.737, 6.554, 1.219], [6.265, 5.285, 8.681], [4.196, 9.844, 5.054], [5.784, 7.046, 4.997], [8.929, 3.948, 3.425], [0.269, 2.32, 0.002], [7.304, 0.175, 8.196], [7.094, 10.072, 1.114], [1.014, 1.935, 4.115]], "Nb": [[0.135, 9.316, 1.469], [9.411, 5.227, 9.114], [4.64, 8.161, 8.815]], "O": [[1.213, 1.9, 8.723], [0.369, 9.569, 7.088], [3.494, 6.014, 9.825], [10.089, 5.184, 2.929], [2.744, 9.758, 8.606], [4.362, 6.028, 4.955], [7.515, 9.546, 9.728], [0.556, 0.208, 3.804], [6.85, 0.861, 6.406], [2.477, 2.392, 3.28], [3.485, 3.123, 10.049], [6.141, 3.23, 6.1], [3.737, 2.012, 7.649], [1.522, 5.43, 4.986], [2.627, 9.441, 5.678], [4.617, 1.245, 5.348], [7.723, 4.666, 7.962], [9.252, 6.788, 5.579], [9.995, 4.916, 7.288], [6.226, 7.043, 9.045], [4.8, 2.727, 2.587], [9.153, 1.43, 5.608], [5.582, 9.654, 2.0], [4.836, 4.763, 7.829], [9.768, 7.812, 2.92], [1.324, 3.196, 1.153], [9.79, 8.273, 0.155], [8.431, 4.03, 5.111], [1.357, 2.138, 5.868], [1.69, 7.606, 4.145], [1.058, 7.281, 7.208], [8.926, 7.019, 8.441], [0.231, 0.733, 0.669], [4.063, 8.309, 0.452], [3.48, 10.106, 3.473], [7.363, 8.089, 1.401], [6.329, 4.141, 10.094], [7.443, 4.06, 2.415], [8.002, 8.959, 7.151], [8.572, 10.08, 2.214], [8.179, 9.448, 4.456], [8.152, 5.956, 0.257], [9.047, 3.309, 9.909], [3.609, 7.62, 7.433], [2.574, 5.574, 2.261], [9.77, 2.42, 3.293], [5.467, 9.638, 8.13], [3.736, 3.644, 5.395], [5.545, 8.761, 5.401], [4.031, 7.563, 2.832], [5.487, 6.14, 1.49], [7.308, 1.775, 3.833], [6.359, 1.779, 8.575], [6.577, 5.923, 6.072], [0.611, 5.43, 0.005], [8.877, 1.2, 8.265], [7.022, 1.656, 0.961], [1.919, 9.019, 1.927], [6.78, 7.3, 3.606], [3.291, 0.867, 0.81], [2.289, 4.434, 7.618]], "Ti": [[2.907, 1.229, 9.176], [10.209, 1.103, 7.125]]}}, "structure_relaxed_by_dft": {"cubic_cell_side_angstrom": 10.249, "positions_angstrom": {"Al": [[3.73, 9.606, 1.763], [7.12, 9.507, 5.781], [8.933, 0.765, 3.815], [0.2, 6.614, 4.148], [5.428, 1.817, 7.006], [1.302, 5.621, 6.719], [8.314, 5.34, 6.322], [7.304, 2.676, 9.741], [3.466, 4.547, 8.988], [1.928, 9.312, 3.916], [8.145, 8.354, 3.085], [6.883, 5.182, 1.176], [2.103, 8.738, 7.22], [6.544, 2.489, 2.437], [8.051, 7.784, 9.945], [2.651, 3.012, 6.642], [2.914, 6.333, 3.944], [9.568, 8.005, 7.053], [7.604, 2.397, 5.516], [1.069, 4.878, 1.631], [5.747, 7.802, 2.197], [5.108, 4.703, 6.056], [4.015, 2.401, 4.166], [3.103, 2.553, 1.508], [3.745, 6.565, 1.226], [6.268, 5.298, 8.689], [4.196, 9.855, 5.067], [5.771, 7.052, 4.998], [8.945, 3.951, 3.426], [0.27, 2.322, 10.239], [7.312, 0.17, 8.204], [7.109, 10.08, 1.114], [1.015, 1.93, 4.12]], "Nb": [[0.139, 9.337, 1.483], [9.42, 5.244, 9.116], [4.636, 8.178, 8.829]], "O": [[1.224, 1.9, 8.723], [0.362, 9.577, 7.087], [3.504, 6.029, 9.841], [10.098, 5.193, 2.923], [2.745, 9.765, 8.615], [4.354, 6.025, 4.965], [7.53, 9.555, 9.736], [0.558, 0.203, 3.8], [6.863, 0.858, 6.417], [2.479, 2.387, 3.282], [3.482, 3.127, 10.053], [6.152, 3.229, 6.118], [3.745, 2.016, 7.659], [1.516, 5.434, 4.99], [2.624, 9.446, 5.682], [4.62, 1.243, 5.366], [7.733, 4.696, 7.966], [9.259, 6.795, 5.586], [10.006, 4.921, 7.295], [6.221, 7.057, 9.044], [4.806, 2.725, 2.594], [9.165, 1.428, 5.61], [5.591, 9.667, 1.994], [4.838, 4.773, 7.838], [9.776, 7.828, 2.934], [1.324, 3.191, 1.153], [9.804, 8.284, 0.174], [8.442, 4.026, 5.114], [1.363, 2.129, 5.874], [1.694, 7.611, 4.15], [1.058, 7.286, 7.217], [8.946, 7.047, 8.462], [0.24, 0.733, 0.652], [4.074, 8.325, 0.462], [3.492, 10.117, 3.48], [7.373, 8.107, 1.409], [6.344, 4.151, 10.1], [7.455, 4.061, 2.414], [8.01, 8.969, 7.152], [8.586, 10.097, 2.217], [8.179, 9.47, 4.459], [8.158, 5.972, 0.256], [9.051, 3.31, 9.913], [3.607, 7.632, 7.445], [2.576, 5.578, 2.263], [9.783, 2.42, 3.295], [5.476, 9.654, 8.145], [3.742, 3.637, 5.408], [5.542, 8.767, 5.417], [4.04, 7.567, 2.842], [5.501, 6.151, 1.487], [7.316, 1.777, 3.839], [6.367, 1.777, 8.59], [6.581, 5.919, 6.056], [0.616, 5.416, 10.244], [8.889, 1.2, 8.269], [7.035, 1.657, 0.967], [1.93, 9.032, 1.939], [6.779, 7.322, 3.616], [3.297, 0.872, 0.809], [2.29, 4.44, 7.625]], "Ti": [[2.921, 1.233, 9.189], [10.219, 1.105, 7.127]]}}, "run_times": ["melt and quench on the learned potential PET-MAD-S 1.6 (with VASP's single points, to correct its pressure), 6 runs (98 to 104 atoms): 5,144 to 6,504 s each on 4 vCPUs (AMD EPYC).", "r²SCAN+rVV10 relaxation in VASP, 6 runs (98 to 104 atoms): 306 to 693 s each on 16 vCPUs (AMD EPYC, Intel Xeon).", "r²SCAN response to a field in VASP, 4 runs (98 to 104 atoms): 586 to 1,957 s each on 16 vCPUs (AMD EPYC, Intel Xeon).", "r²SCAN+rVV10 force constants in VASP, 4 runs (98 to 104 atoms): 557 to 873 s each on 16 vCPUs (AMD EPYC, Intel Xeon).", "r²SCAN+rVV10 elastic constants in VASP, 6 runs (98 to 104 atoms): 736 to 1,431 s each on 16 vCPUs (AMD EPYC).", "HSE06 levels in VASP, 4 runs (98 to 104 atoms): 94 to 172 s each on 16 vCPUs (AMD EPYC, Intel Xeon).", "r²SCAN optical spectrum in VASP, 4 runs (98 to 104 atoms): 450 to 727 s each on 16 vCPUs (AMD EPYC)."]}